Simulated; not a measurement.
{"formula": "MgCuSi", "space_group": "P4/nmm", "property": "optical response and colour of a metal", "method": {"name": "r²SCAN", "program": "dft", "known_error": "In our tests on 21 metals, its reflectance near 633 nm missed the measured one by 4 percentage points in the median, but by 19 to 28 in copper, TiN and AuAl₂, and in an earlier test by 38 in VN."}, "notes": ["The spectrum is that of independent particles, without local fields or spin–orbit coupling. The free electrons' damping isn't calculated, but taken as 0.1 eV. The transitions between bands are smeared by 0.1 eV, and their lifetimes, which would smooth peaks and dips, are left out.", "A reflectance is a flat surface's at normal incidence, and the colour is that of its mirror reflection in daylight. They and ε are means over polarisations. The film is free-standing and has that mean ε, and the sunlight is AM1.5G. The sphere is far smaller than the wavelength, and a value for a range is a mean over photon energy. The dip is the lowest clear local minimum from 390 to 750 nm, and its place is only rough.", "r²SCAN puts the filled d bands of Cu too high, so any transitions from them begin too low, in a true metal by some tenths of an eV.", "The lowest plasmon is taken as the first energy at which ε₁ rises through zero with an ε₂ under 2, or under 5 if that zero is sharp. The strongest peak of energy loss can lie far higher."], "values": {"unscreened_plasma_energy_of_free_electrons_eV": 6.19, "least_unscreened_plasma_energy_over_polarisations_eV": 4.88, "polarisation_of_plasmon_and_onset": "across c", "lowest_plasmon_eV": 2.15, "interband_onset_eV": null, "width_of_clear_window_above_plasmon_eV": 0.0, "reflectance_percent": {"450 nm": 46, "550 nm": 19, "633 nm": 52, "650 nm": 56}, "permittivity_at_633_nm": {"ε1": -1.2, "ε2": 5.9}, "dip_in_reflectance": {"wavelength_nm": 550, "reflectance_percent": 19}, "interband_ε2": {"0.5 eV": 32, "0.75 eV": 21, "1 eV": 14, "1.25 eV": 16, "1.5 eV": 9.7, "2 eV": 5.3, "3 eV": 25, "5 eV": 6.4}, "plasmonic_quality_−ε1/ε2_at_633_nm": 0.2, "colour_CIELAB": {"L*": 61, "a*": 30, "b*": -19, "C*": 35}, "sunlight_absorbed_by_an_opaque_piece_percent": 40, "daylight_through_a_10_nm_film_percent": 58, "width_of_hyperbolic_range_eV": 0.0, "absorption_of_a_small_sphere_in_water_um2_per_um3": {"400 to 700 nm": 16, "700 to 1350 nm": 6.5}, "mean_interband_ε2_from_800_to_2500_nm": 18}, "structure": {"origin_choice": 2, "cell": {"a": 3.904, "c": 6.167}, "sites": [["Mg", "2c", 0.25, 0.25, 0.3294], ["Cu", "2a", 0.75, 0.25, 0], ["Si", "2c", 0.25, 0.25, 0.7692]], "relaxed_in": "r²SCAN", "starting_structure": "a calculated one from the Alexandria database"}, "ground_state": {"method": "r²SCAN", "program": "dft", "energy_above_hull_meV_per_atom": 38, "magnetic_order": "none"}, "notes_on_the_results": {"notes": ["The free electrons' plasma energy is 6.19 eV (6.7 across c and 4.9 along c). The plasmon is given for light polarised across c, where the crystal conducts best. With the transitions between bands, the lowest plasmon lies at 2.15 eV, where that polarisation's ε₁ rises through zero and ε₂, with the free electrons' part, is 2.6. With such a loss a zero counts only if its width is under a fifth of its energy, and this one's width is 0.21 eV, which depends on the assumed damping. By axis, the lowest plasmons are: 2.15 eV across c and none under 8 eV (a zero at 1.65 eV is too damped) along c.", "Up to 8 eV, the mean ε₂ of the transitions between bands has a local peak of 25 at 3.1 eV. For light polarised across c, the ε₂ of the transitions between bands is already over 1 at 0.3 eV, the lowest energy that is looked at, so no onset is given. It is over 1 at the plasmon, so no clear window, in which it would stay under 1, opens there.", "At 633 nm, by axis, ε is −4.3 + 3.8i across c and 5.0 + 10i along c. Depending on the polarisation, it reflects 60% across c and 37% along c, a contrast of 23 points.", "Between 0.5 and 5 eV, a small sphere of it in water absorbs with its most prominent peak at 2.03 eV, where its cross-section for each volume is 45 μm² per μm³ and ε is −2.8 + 3.4i for the polarisation that absorbs most. By 5 eV that cross-section has risen further, to 72. The sphere's plasmon needs ε₁ near −3.5 and a small ε₂.", "From 1.65 eV to 2.15 eV, ε₁ is negative for one polarisation and positive for another, and that is the widest of several such stretches. But to count as hyperbolic it has to be larger in size than ε₂ in both, and no such range is 0.05 eV wide. Within that stretch it comes nearest at 2.08 eV, where ε is −1.8 + 3.1i across c and 5.2 + 9.3i along c."]}, "run_times": {"this_property": ["r²SCAN single point with independent-particle optics (6 atoms, 640 k-points, 320-point k-mesh for the optics, 63 bands, k·p interpolation between the k-points): 37 s on 4 vCPUs (AMD EPYC)."]}}